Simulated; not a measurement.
{"formula": "CaTiSiO5", "space_group": "C2/c", "property": "point defect", "of": {"defect": "O vacancy", "site": ["O", "4e", 0, 0.0702, 0.25]}, "method": {"name": "DD-RSH-CAM supercell at one k-point, with the atoms held where r²SCAN left them after a search in PBEsol, and corrected for its size", "program": "Our DFT code for the hybrid's energies, with VASP 6.6.1 for the search and the defect's orbitals, our DFT code for the band gap and the permittivities, and pydefect 0.10.1 for the correction", "known_error": "Seven anion vacancies' levels were 0.2 eV from measured ones on average. Those checks against measurement, and any on this hybrid's levels in the notes, took its energies from VASP, and weren't repeated with our DFT code's, which are used here."}, "notes": ["The remaining notes are on the crystal's structure and ground state.", "A measured crystal that otherwise matches it is reported with a distortion to a lower symmetry, which the calculated one lacks.", "In a wide-gap oxide of Ti, V, Nb, Ta, Mo or W, the gap in r²SCAN is typically 0 to 15% below the measured edge of absorption, by our tests."], "caution": "Some of these results are doubtful; see the notes after them.", "values": {"host_band_gap_eV": 6.35, "stable_charges": [2, 1, 0], "further_charges_may_be_stable": true, "transition_levels": [{"charges": "+2/+1", "above_valence_band_eV": 4.77, "below_conduction_band_eV": 1.58}, {"charges": "+1/0", "above_valence_band_eV": null, "below_conduction_band_eV": null}]}, "structure": {"cell": {"a": 6.574, "b": 8.697, "c": 7.038, "beta": 113.81}, "sites": [["Ca", "4e", 0, 0.3296, 0.25], ["Ti", "4a", 0, 0, 0], ["Si", "4e", 0, 0.681, 0.25], ["O", "4e", 0, 0.0702, 0.25], ["O", "8f", 0.1013, 0.2125, 0.6169], ["O", "8f", 0.1853, 0.4352, 0.9102]], "relaxed_in": "r²SCAN", "starting_structure": "a calculated one from the Materials Project"}, "ground_state": {"method": "r²SCAN", "program": "our DFT code", "energy_above_hull_meV_per_atom": 0, "magnetic_order": "none"}, "notes_on_the_results": {"notes": ["Charges from +2 to 0 were calculated, in a supercell of 80 atoms whose images lie 9.9 Å apart. There, at one mean-value k-point, away from Γ, VASP relaxed seven defect structures with PBEsol, and then, with r²SCAN, the best at each charge that the defect held. A relaxation stops, often at its first step in the second functional, once it is predicted to gain under 4 meV more in the first or 8 meV in the second, and that gain is counted. One that runs out of steps may have up to 50 meV left. The size correction (after Kumagai and Oba) uses a static permittivity of 13 to 191 by axis. Of three sites it is on the one that is lowest at a charge of +2, by 0.37 and 1.50 eV in PBEsol. Its other charges were started only there, and on another site its levels may differ.", "VASP then ran DD-RSH-CAM on two of the defect's structures and on the perfect cell, with the atoms held. Those are the states that were stable in r²SCAN or might become so, and the hybrid hasn't tested any other charge. The valence-band top is the perfect cell's highest level, moved by r²SCAN's step from its k-point to the true top, and the gap of 6.4 eV is DD-RSH-CAM's by our DFT code. DD-RSH-CAM's share of exact exchange falls from 100% at short range to 24% at long range, which is the inverse of the crystal's electronic permittivity, and is half way between at 0.3 Å. Where a band edge is made of d levels whose shell isn't full, DD-RSH-CAM's gap can be far too wide: by 1 to 3 eV in the monoxides from MnO to NiO (Liu et al., 2020, J. Phys.: Condens. Matter 32, 015502). In our tests it is 0.7 eV too wide in TiO₂, whose shell is empty, and in LiCoO₂, whose cobalt has no moment, it is 6.5 eV where HSE06 gives 4.2. Our DFT code then ran each of VASP's DD-RSH-CAM supercells again, with its own PAW files, starting from VASP's spins, and sought no other spin. The hybrid's energies and forces, the potentials for its size corrections and the perfect cell's levels are all our DFT code's. VASP's runs give only the shapes and heights of the defect's orbitals, which decide whether a state counts, and the atoms' shares of the spin.", "As the Fermi level rises through the gap, the defect's charge goes from +2 to +1, then 0. (+2/+1) lies 4.77 eV above the valence-band top and 1.58 eV below the conduction-band bottom. (+1/0) isn't settled: at a charge of 0, a further electron may well be held like the one before it, but this method can't show by how much. It isn't known whether the defect can turn negative.", "Counting from the valence-band top, the study from r²SCAN's energies, in HSE06's gap of 4.7 eV, has (+2/+1) at 3.82 eV; (+1/0) not settled. That puts (+2/+1) 0.87 eV below HSE06's conduction-band bottom. That study's energy at a charge of +1 isn't plain r²SCAN's, whose self-interaction tends to spread a carrier. The trapped electron's energy is taken from its orbital, as calculated in the same structure without that carrier.", "At a charge of +2, its 2 nearest Ti (at first 1.86 Å away) move about 0.2 Å outwards, and its nearest Ca (at first 2.26 Å away) moves about 0.05 Å outwards. At a charge of +1, with one unpaired electron and 96% of the atoms' spin on one Ti, its 2 nearest Ti (at first 1.86 Å away) move about 0.2 Å outwards, and its nearest Ca (at first 2.26 Å away) moves about 0.1 Å outwards.", "At a charge of +2, DD-RSH-CAM leaves a force of 1.5 eV/Å, net of any in the perfect cell, on an atom, so that state might gain up to some tenths of an eV by relaxing. With self-interaction taken out, the study in r²SCAN traps an electron 0.87 eV from the conduction-band bottom, at a charge of +1. Methods can differ by half an eV or more on such a carrier, even on one structure."]}, "run_times": {"this_property": ["Our DFT code, r²SCAN DFPT permittivity and Born charges with their ground state (16 atoms, 48 k-points, further k-points of its own for the field's response): 12 s on 16 vCPUs (AMD EPYC).", "Our DFT code, RPA@r²SCAN dielectric matrix at one q-point with its ground state (16 atoms, 3 k-points, 768 empty bands, 150 eV screening cutoff): 13 s on 16 vCPUs (Intel Xeon).", "Our DFT code, DD-RSH-CAM single point (16 atoms, 30 k-points): 47 s on 16 vCPUs (Intel Xeon).", "Our DFT code, DD-RSH-CAM's screened stand-in single point with band energies (16 atoms, 30 k-points, bands at 5 k-points): 41 s on 16 vCPUs (AMD EPYC).", "Our DFT code, r²SCAN single point (16 atoms, 48 k-points): 8 s on 4 vCPUs (AMD EPYC).", "Our DFT code, HSE06 single point with band energies (16 atoms, 30 k-points, bands at 5 k-points): 61 s on 16 vCPUs (AMD EPYC).", "Our DFT code, r²SCAN single point with band energies (16 atoms, 120 k-points, bands at 4 k-points): 12 s on 4 vCPUs (AMD EPYC).", "Our DFT code, r²SCAN DFPT Γ-point phonons, permittivity and Born charges with their ground state (16 atoms, 48 k-points, further k-points of its own for the field's response): 27 s on 16 vCPUs (AMD EPYC).", "Our DFT code, r²SCAN DFPT Γ-point phonons with their ground state (16 atoms, 245 k-points): 56 s on 16 vCPUs (AMD EPYC).", "pydefect, finite-size charge corrections, 13 runs: 2 to 10 s each on 4 vCPUs, summing to 58 s.", "Our DFT code, DD-RSH-CAM single point of a supercell, 3 runs (1 k-point): from 2.7 min (80 atoms) to 9.4 min (79 atoms, spin-polarised) on 4 vCPUs (Intel Xeon), summing to 19 min.", "Its runs, timed or not, include those on the perfect crystal, and the semilocal search for the defect's structures."]}}